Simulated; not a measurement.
{"formula": "K3Sc3NpTe8", "space_group": "R-3m", "property": "effective masses", "method": {"name": "r²SCAN+rVV10 without spin–orbit coupling or phonons, as the bare bands' conductivity masses, averaged over each edge's carriers at 300 K", "program": "The DFT code and BoltzTraP2 26.3.1", "known_error": "We have no test on magnets or on bands as narrow as its electrons', whose masses depend strongly on the functional, and whose real carriers often hop as small polarons."}, "notes": ["A carrier's mass is the harmonic mean over directions.", "The distance to the next band is the least at one k-point, among the states within 0.1 eV of the edge.", "A density-of-states mass is that of one band with both spins which would hold as many carriers.", "Spin–orbit coupling splits a degenerate valence top, and can make the holes' density-of-states mass lighter.", "The moments are held in their order, which a real crystal may have lost at 300 K. Another order, even of nearly the same energy, can halve or double a heavy mass.", "Values are capped at 50 mₑ. A heavier mass is only rough, and the interpolation's noise can make it far too light.", "In reality an actinide's 5f bands are much changed by spin–orbit coupling and by correlation, which are left out, so the figures for any edge that is made of them are only a rough guide.", "Coordinates of k are in the reciprocal axes of the conventional cell.", "The remaining notes are on the crystal's structure and ground state.", "A partly filled 5f shell has several states in r²SCAN, and a calculation can end in one that is up to 0.1 eV per atom above the lowest, with another gap and another ranking of the magnetic orders.", "The ground state's moments on neptunium are the spins alone, without the orbital moments that spin–orbit coupling brings. The real moments on neptunium, and their order, may be quite different, or they may vanish.", "With moments on an open 5f shell, the gap in r²SCAN+rVV10 was typically one to two thirds of HSE06's in our tests, both without spin–orbit coupling, which may narrow them.", "With spin–orbit coupling a gap in r²SCAN+rVV10 is usually too narrow, so it needn't be nearer the real one than the gap without.", "r²SCAN+rVV10 can choose the wrong magnetic order, or give one to a crystal that really has none."], "caution": "Some of these results are doubtful; see the notes after them.", "values": {"electron_mass_mₑ": 3.5, "electron_masses_by_direction_mₑ": {"in the ab plane": 2.4, "along c": "over 50"}, "electron_density_of_states_mass_mₑ": 6.2, "effective_density_of_conduction_states_at_300_K_per_cm3": 3.9e+20, "conduction_bottom_at": "zone-boundary point k = (0, 0.5, 1)", "distance_to_the_next_conduction_band_of_its_spin_eV": 0.02, "distance_to_the_conduction_bottom_of_the_other_spin_eV": 0.7, "hole_mass_mₑ": 0.64, "hole_masses_by_direction_mₑ": {"in the ab plane": 0.44, "along c": 7.8}, "hole_density_of_states_mass_mₑ": 0.97, "effective_density_of_valence_states_at_300_K_per_cm3": 2.4e+19, "valence_top_at": "Γ", "distance_to_the_next_valence_band_of_its_spin_eV": 0.0, "distance_to_the_valence_top_of_the_other_spin_eV": 0.23}, "structure": {"cell": {"a": 8.536, "c": 24.437}, "sites": [["K", "9d", 0.5, 0, 0.5], ["Sc", "9e", 0.5, 0, 0], ["Np", "3a", 0, 0, 0], ["Te", "6c", 0, 0, 0.2667], ["Te", "18h", 0.1603, 0.8397, 0.5981]], "relaxed_in": "r²SCAN+rVV10", "starting_structure": "a calculated one from the Alexandria database"}, "ground_state": {"method": "r²SCAN+rVV10", "program": "dft", "energy_above_hull_meV_per_atom": 29, "magnetic_order": "ferromagnetic", "kind_of_order_is_decided_in_this_method": false}, "notes_on_the_results": {"notes": ["Spin–orbit coupling, which is left out, takes much of r²SCAN+rVV10's gap, so the real masses may be far from these, and even several times lighter.", "Electrons, whose edge lies at the zone-boundary point k = (0, 0.5, 1): 2.36 mₑ in the ab plane and 260 along c, with a harmonic mean of 3.52. Their density-of-states mass, that of one band with both spins which would hold as many carriers as all their valleys do, is 6.22 mₑ. At the edge's own wavevector, the next band of its spin lies 0.27 eV higher. Among the states within 0.1 eV of the edge, that vertical distance falls to about 0.02 eV. The other spin's edge lies about 0.70 eV higher.", "Two bands of one spin meet at the valence top, to within 5 meV.", "The gap of these bands, 0.61 eV, is well under HSE06's, 1.15, so their edges may be other states than the real ones, or have other shapes.", "The remaining notes are on the crystal's structure and ground state.", "The magnetic order is undecided, since the states that were compared may fill their orbitals differently."]}, "run_times": {"this_property": ["r²SCAN+rVV10 single point with band energies, 6 runs (15 atoms, 108 k-points, spin-polarised): from 44 s (bands at 117 k-points) to 5.2 min (bands at 320 k-points) on 16 vCPUs, summing to 16 min.", "BoltzTraP2, band interpolation and Boltzmann transport (15 atoms, 7 bands, 541 irreducible k-points): 8 s on 4 vCPUs (AMD EPYC).", "Together these used 4.3 vCPU-hours."]}}